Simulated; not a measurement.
{"formula": "Tm5S7", "space_group": "C2/m", "property": "electric field gradients and quadrupole couplings", "method": {"name": "r²SCAN", "program": "our DFT code", "known_error": "In our tests on 74 crystals, 83 quadrupole couplings of various elements lay typically 10% from the measured ones, and within 25% four times in five, though small ones can be far off."}, "notes": ["The gradients are for atoms at rest. Vzz is the tensor's principal value of largest size. A coupling is the size of eQVzz/h, for the isotope's tabulated quadrupole moment Q (Stone, IAEA, INDC(NDS)-0833, 2021). A site's number counts its element's sites in the structure's order.", "In our tests on five metals of lanthanides with 4f in the core, each relaxed in both codes, our DFT code's and VASP's gradients at atoms other than the lanthanide and Pt differed by up to a quarter, and small ones and their asymmetries by more.", "Any hyperfine field from the 4f moments of Tm is left out.", "The remaining notes are on the crystal's structure and ground state.", "Tm is calculated as trivalent, with its 4f electrons held in the core, so their moment and levels are left out. Its PAW file is pslibrary's, regenerated with an added f projector that was set by agreement with VASP."], "caution": "Some of these results are doubtful; see the notes after them.", "values": {"sites": {"Tm1": {"Vzz_1e21_V_per_m2": null}, "Tm2": {"Vzz_1e21_V_per_m2": null}, "Tm3": {"Vzz_1e21_V_per_m2": null}, "S1": {"Vzz_1e21_V_per_m2": -1.23, "asymmetry": 0.48, "Vzz_axis": "at 80° to its shortest bond (to Tm)", "isotope": "33S", "quadrupole_coupling_size_MHz": 2.06, "highest_NQR_line_MHz": 1.07}, "S2": {"Vzz_1e21_V_per_m2": 2.01, "asymmetry": 0.84, "Vzz_axis": "at 84° to its shortest bond (to Tm)", "isotope": "33S", "quadrupole_coupling_size_MHz": 3.37, "highest_NQR_line_MHz": 1.87}, "S3": {"Vzz_1e21_V_per_m2": -2.45, "asymmetry": 0.11, "Vzz_axis": "at 63° to its shortest bond (to Tm)", "isotope": "33S", "quadrupole_coupling_size_MHz": 4.11, "highest_NQR_line_MHz": 2.06}, "S4": {"Vzz_1e21_V_per_m2": -1.54, "asymmetry": 0.03, "Vzz_axis": "towards a neighbouring Tm", "isotope": "33S", "quadrupole_coupling_size_MHz": 2.58, "highest_NQR_line_MHz": 1.29}}}, "structure": {"cell": {"a": 12.605, "b": 3.736, "c": 11.434, "beta": 104.54}, "sites": [["Tm", "2a", 0, 0, 0], ["Tm", "4i", 0.1117, 0, 0.4215], ["Tm", "4i", 0.2998, 0, 0.1872], ["S", "2d", 0, 0.5, 0.5], ["S", "4i", 0.0413, 0, 0.7851], ["S", "4i", 0.259, 0, 0.6467], ["S", "4i", 0.3412, 0, 0.9484]], "relaxed_in": "r²SCAN", "starting_structure": "a calculated one from the Materials Project"}, "ground_state": {"method": "r²SCAN", "program": "our DFT code", "energy_above_hull_meV_per_atom": 5, "magnetic_order_without_4f_moments": "none"}, "notes_on_the_results": {"notes": ["In 10²¹ V/m², Vzz comes out as −8.51 (asymmetry 0.04) at Tm1, +2.78 (asymmetry 0.46) at Tm2 and +12.5 (asymmetry 0.80) at Tm3. That isn't given as a value, since the 4f electrons are frozen as a round shell, which leaves out their own gradient.", "By Löwdin's projections, S2's p orbital along the axis of Vzz holds 1.57 electrons, and the two across it 1.61 each on average; S3's p orbital along the axis of Vzz holds 1.64 electrons, and the two across it 1.58 each on average; S4's p orbital along the axis of Vzz holds 1.62 electrons, and the two across it 1.57 each on average. These counts move charge from anions to cations, so they compare only between sites with like neighbours, and to about 0.03 electron. In our tests an imbalance of under 0.2 electron followed the gradient poorly.", "Where the asymmetry is near 1, Vzz's sign and axis say little."]}, "run_times": {"this_property": ["Our DFT code, r²SCAN single point with electric field gradients, 2 runs (12 atoms): 9 s (400 k-points) and 14 s (800 k-points) on 16 vCPUs (AMD EPYC).", "Our DFT code, r²SCAN single point (12 atoms, 400 k-points): 12 s on 16 vCPUs (AMD EPYC).", "Together these used 9.3 vCPU-minutes."]}}